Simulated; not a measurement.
{"formula": "Mg4In4Ga", "space_group": "I4/mmm", "property": "relaxed structure and formation energy", "method": {"name": "r²SCAN", "program": "dft", "known_error": "On alloys and other crystals with few anions or none in our tests, it missed measured formation enthalpies by 0.05 eV per atom and volumes by 1.5% on average. Its competing phases and elements may have used any of our builds. Put on one zero, their energies agreed within 0.13 meV per atom in nine of ten, but about one magnetic run in fifty ended in another state."}, "notes": ["A learned potential took the relaxation's first steps, and DFT finished it. No distortion of lower symmetry was looked for, except any that an order of spins or orbitals brings, so the crystal may be unstable against one.", "The hull is built from a list of measured and predicted phases of these elements, in the same method. Most of those were relaxed by a learned potential and then loosely by DFT, which in a few left the potential's cell as it was.", "The states at the Fermi level are averaged over about 0.1 eV.", "The formation energy is relative to hcp Mg, tetragonal In and α-Ga.", "Our list of phases has no other structure of this formula, so none was compared."], "values": {"formation_energy_eV_per_atom": -0.069, "energy_above_hull_meV_per_atom": 70, "cohesive_energy_eV_per_atom": 2.21, "band_gap_eV": 0.0, "states_at_fermi_level_per_eV_per_atom": 0.34, "unenhanced_sommerfeld_coefficient_mJ_per_K2_per_mol_of_atoms": 0.79, "density_g_per_cm3": 5.11, "volume_Å3_per_atom": 22.6, "magnetic_order": "none", "dimensions_of_bonding": 3, "is_polar": false, "nearest_neighbours_Å": {"Mg–Ga": 3.08, "In–In": 3.14}, "neighbours": {"Mg": "1 Ga at 3.08 Å, 6 In (2 at 3.15 and 4 at 3.16 Å) and 5 Mg (4 at 3.25 and 1 at 3.27 Å) [cuboctahedron]", "In": "4 In (2 at 3.14 and 2 at 3.19 Å), 6 Mg (2 at 3.15 and 4 at 3.16 Å) and 2 Ga at 3.19 Å [cuboctahedron]", "Ga": "4 Mg at 3.08 Å and 8 In at 3.19 Å [cuboctahedron]"}, "lowest_mixture_of_other_formulas": [{"formula": "MgIn", "space_group": "P4/mmm", "share_of_atoms": 0.667, "formation_energy_eV_per_atom": -0.136, "structure_is_from": "the Materials Project"}, {"formula": "MgInGa", "space_group": "F-43m", "share_of_atoms": 0.333, "formation_energy_eV_per_atom": -0.144, "structure_is_from": "Alexandria"}], "energy_above_that_mixture_meV_per_atom": 70}, "structure": {"cell": {"a": 9.43, "c": 4.575}, "sites": [["Mg", "8i", 0.3266, 0, 0], ["In", "8h", 0.3334, 0.3334, 0], ["Ga", "2a", 0, 0, 0]], "relaxed_in": "r²SCAN", "before_relaxation": {"source": "a calculated one from the Alexandria database", "space_group": "I4/mmm", "cell": {"a": 9.518, "c": 4.634}, "sites": [["Mg", "8i", 0.33, 0, 0], ["In", "8h", 0.3343, 0.3343, 0], ["Ga", "2a", 0, 0, 0]]}}, "notes_on_the_results": {"notes": ["No moments survive from a start with parallel spins."]}, "run_times": {"relaxation_and_ground_state": ["The learned potential PET-MAD, first guess at the structure, which DFT may not use (9 atoms): 11 s on 4 vCPUs (AMD EPYC).", "r²SCAN single point, 4 runs (9 atoms): from 6 s (160 k-points, light settings) to 23 s (160 k-points, spin-polarised, light settings) on 4 vCPUs, summing to 58 s.", "r²SCAN relaxation (9 atoms, 180 k-points, 8 steps): 24 s on 4 vCPUs (Intel Xeon).", "r²SCAN relaxation (9 atoms, 648 k-points, 5 steps): 12 s on 16 vCPUs (AMD EPYC).", "r²SCAN single point with band energies (9 atoms, 320 k-points, bands at 129 k-points): 8 s on 16 vCPUs (AMD EPYC).", "Together these used 12 vCPU-minutes."]}}